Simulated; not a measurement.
{"formula": "YCuO3", "space_group": "P6_3cm", "property": "electric field gradients and quadrupole couplings", "method": {"name": "r²SCAN", "program": "dft", "known_error": "In our tests on 74 crystals, 83 quadrupole couplings of various elements lay typically 10% from the measured ones, and within 25% four times in five, though small ones can be far off."}, "notes": ["The gradients are for atoms at rest. Vzz is the tensor's principal value of largest size. A coupling is the size of eQVzz/h, for the isotope's tabulated quadrupole moment Q (Stone, IAEA, INDC(NDS)-0833, 2021). A site's number counts its element's sites in the structure's order."], "caution": "The crystal's structure or ground state is in some doubt; see the notes after the results.", "structure": {"cell": {"a": 6.195, "c": 10.995}, "sites": [["Y", "2a", 0, 0, 0], ["Y", "4b", "1/3", "2/3", 0.0369], ["Cu", "6c", 0.3335, 0, 0.2719], ["O", "2a", 0, 0, 0.2883], ["O", "4b", "1/3", "2/3", 0.259], ["O", "6c", 0.3138, 0, 0.1085], ["O", "6c", 0.3523, 0, 0.4357]], "relaxed_in": "r²SCAN", "starting_structure": "a calculated one from the Alexandria database"}, "values": {"sites": {"Y1": {"Vzz_1e21_V_per_m2": 2.66, "asymmetry": 0.0}, "Y2": {"Vzz_1e21_V_per_m2": 6.85, "asymmetry": 0.0}, "Cu": {"Vzz_1e21_V_per_m2": 11.8, "asymmetry": 0.01, "Vzz_axis": "towards a neighbouring O", "isotope": "63Cu", "quadrupole_coupling_size_MHz": 63.0, "highest_NQR_line_MHz": 31.5}, "O1": {"Vzz_1e21_V_per_m2": -14.0, "asymmetry": 0.0, "isotope": "17O", "quadrupole_coupling_size_MHz": 8.65, "highest_NQR_line_MHz": 2.59}, "O2": {"Vzz_1e21_V_per_m2": -13.8, "asymmetry": 0.0, "isotope": "17O", "quadrupole_coupling_size_MHz": 8.53, "highest_NQR_line_MHz": 2.56}, "O3": {"Vzz_1e21_V_per_m2": 10.0, "asymmetry": 0.05, "isotope": "17O", "quadrupole_coupling_size_MHz": 6.21, "highest_NQR_line_MHz": 1.86}, "O4": {"Vzz_1e21_V_per_m2": 9.96, "asymmetry": 0.02, "isotope": "17O", "quadrupole_coupling_size_MHz": 6.16, "highest_NQR_line_MHz": 1.85}}}, "ground_state": {"method": "r²SCAN", "program": "dft", "energy_above_hull_meV_per_atom": 70, "magnetic_order": "none"}, "notes_on_the_results": {"notes": ["Among the atoms of Cu, Vzz lies along 6 different directions.", "By Löwdin's projections, Cu's d orbitals hold 9.17 electrons, and dxy + dx²−y² − (dxz + dyz)/2 − dz² is +0.57, with z along the axis of Vzz. These counts move charge from anions to cations, so they compare only between sites with like neighbours, and to about 0.03 electron. A positive imbalance makes Vzz more positive, but uneven p orbitals, which aren't counted, often outweigh it.", "At Y1, Y2, O1, O2, O3 and O4, a coarser mesh of k-points may change the gradient by up to a quarter, or by 0.04 × 10²¹ V/m² where it is small.", "The remaining notes are on the crystal's structure and ground state.", "Another structure of this formula, one from Alexandria in space group Pbcm, lies 62 meV per atom below the crystal.", "The ground state's bands, in r²SCAN, touch or overlap only slightly, and that functional can close a real gap."]}, "run_times": {"this_property": ["r²SCAN single point with electric field gradients, 2 runs (30 atoms): 18 s (196 k-points) and 23 s (405 k-points) on 16 vCPUs (AMD EPYC).", "r²SCAN single point (30 atoms, 320 k-points): 35 s on 16 vCPUs (AMD EPYC).", "Together these used 20 vCPU-minutes."]}}